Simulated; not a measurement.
{"formula": "ScHfNi2Al4", "space_group": "Amm2", "property": "relaxed structure and formation energy", "method": {"name": "r²SCAN", "program": "dft", "known_error": "On alloys and other crystals with few anions or none in our tests, it missed measured formation enthalpies by 0.05 eV per atom and volumes by 1.5% on average. Its competing phases and elements may have used any of our builds. Put on one zero, their energies agreed within 0.13 meV per atom in nine of ten, but about one magnetic run in fifty ended in another state."}, "notes": ["A learned potential took the relaxation's first steps, and DFT finished it. No distortion of lower symmetry was looked for, except any that an order of spins or orbitals brings, so the crystal may be unstable against one.", "The values with spin–orbit coupling rest on a further run, with no atom moved. All the others leave it out.", "The hull is built from a list of measured and predicted phases of these elements, in the same method. Most of those were relaxed by a learned potential and then loosely by DFT, which in a few left the potential's cell as it was.", "In our tests the cohesive energies of 22 transition metals missed by 0.4 eV per atom on average, and a compound carries its elements' errors in proportion.", "The states at the Fermi level are averaged over about 0.1 eV.", "A label such as Ni1 counts that element's sites, in the structure's order.", "Our list of phases has no other structure of this formula, so none was compared."], "structure": {"cell": {"a": 6.523, "b": 4.016, "c": 9.461}, "sites": [["Sc", "2a", 0, 0, 0], ["Hf", "2b", 0.5, 0, 0.1358], ["Ni", "2a", 0, 0, 0.2756], ["Ni", "2b", 0.5, 0, 0.8599], ["Al", "4c", 0.2008, 0, 0.7124], ["Al", "4c", 0.301, 0, 0.4235]], "relaxed_in": "r²SCAN", "before_relaxation": {"source": "a calculated one from the Open Quantum Materials Database", "space_group": "Amm2", "cell": {"a": 6.563, "b": 4.025, "c": 9.491}, "sites": [["Sc", "2a", 0, 0, 0], ["Hf", "2b", 0.5, 0, 0.1356], ["Ni", "2a", 0, 0, 0.2771], ["Ni", "2b", 0.5, 0, 0.8582], ["Al", "4c", 0.2008, 0, 0.7106], ["Al", "4c", 0.3008, 0, 0.425]]}}, "values": {"formation_energy_eV_per_atom": -0.666, "energy_above_hull_meV_per_atom": 1, "cohesive_energy_eV_per_atom": 4.92, "band_gap_eV": 0.0, "states_at_fermi_level_per_eV_per_atom": 0.24, "unenhanced_sommerfeld_coefficient_mJ_per_K2_per_mol_of_atoms": 0.56, "density_g_per_cm3": 6.01, "volume_Å3_per_atom": 15.49, "magnetic_order": "none", "formation_energy_with_spin_orbit_eV_per_atom": -0.666, "band_gap_with_spin_orbit_eV": 0.0, "states_at_fermi_level_with_spin_orbit_per_eV_per_atom": 0.24, "dimensions_of_bonding": 3, "is_polar": true, "nearest_neighbours_Å": {"Ni–Al": 2.4, "Hf–Ni": 2.61, "Sc–Ni": 2.61}, "neighbours": {"Sc": "3 Ni (1 at 2.61 and 2 at 2.92 Å), 10 Al (4 at 2.90, 2 at 3.02 and 4 at 3.13 Å) and 2 Hf at 3.51 Å", "Hf": "3 Ni (1 at 2.61 and 2 at 2.92 Å), 10 Al (4 at 2.89, 2 at 3.02 and 4 at 3.12 Å) and 2 Sc at 3.51 Å", "Ni1": "6 Al (2 at 2.41 and 4 at 2.47 Å) and 3 Sc (1 at 2.61 and 2 at 2.92 Å)", "Ni2": "6 Al (2 at 2.40 and 4 at 2.47 Å) and 3 Hf (1 at 2.61 and 2 at 2.92 Å)", "Al1": "3 Ni (1 at 2.40 and 2 at 2.47 Å), 4 Al (1 at 2.62, 1 at 2.81 and 2 at 2.91 Å), 2 Hf at 2.89 Å and 3 Sc (1 at 3.02 and 2 at 3.13 Å)", "Al2": "3 Ni (1 at 2.41 and 2 at 2.47 Å), 4 Al (1 at 2.60, 1 at 2.81 and 2 at 2.91 Å), 2 Sc at 2.90 Å and 3 Hf (1 at 3.02 and 2 at 3.12 Å)"}, "shortest_distances_of_other_pairs_Å": {"Ni–Ni": 3.91}, "lowest_mixture_of_other_formulas": [{"formula": "ScNiAl2", "space_group": "Cmcm", "share_of_atoms": 0.5, "formation_energy_eV_per_atom": -0.686, "structure_is_from": "the Materials Project"}, {"formula": "Hf6Ni7Al16", "space_group": "Fm-3m", "share_of_atoms": 0.33, "formation_energy_eV_per_atom": -0.652, "structure_is_by_analogy": true}, {"formula": "HfNiAl", "space_group": "P-62m", "share_of_atoms": 0.125, "formation_energy_eV_per_atom": -0.674, "structure_is_from": "the Materials Project"}, {"formula": "Hf4NiAl7", "space_group": "Pm", "share_of_atoms": 0.045, "formation_energy_eV_per_atom": -0.561, "structure_is_from": "our own calculations"}], "energy_above_that_mixture_meV_per_atom": 1}, "notes_on_the_results": {"notes": ["The formation energy is relative to hcp Sc (ferromagnetic in r²SCAN, unlike the real metal; the moments lower that metal by about 40 meV per Sc atom), hcp Hf, ferromagnetic fcc Ni and fcc Al.", "No lower state came from starting with parallel or opposed spins."]}, "run_times": {"relaxation_and_ground_state": ["The learned potential PET-OMat, first guess at the structure, which DFT may not use (8 atoms): 7 s on 4 vCPUs (Intel Xeon).", "r²SCAN single point, 8 runs (8 atoms): from 12 s (72 k-points, spin-polarised) to 34 s (800 k-points) on 4 vCPUs (AMD EPYC), summing to 2.6 min.", "r²SCAN single point, 4 runs (16 atoms, spin-polarised, light settings): from 17 s (160 k-points) to 23 s (150 k-points) on 16 vCPUs (AMD EPYC), summing to 78 s.", "r²SCAN relaxation, 2 runs (8 atoms): 12 s (288 k-points, 5 steps) and 16 s (800 k-points, 4 steps) on 16 vCPUs (AMD EPYC).", "r²SCAN single point with band energies (8 atoms, 400 k-points, bands at 301 k-points): 13 s on 16 vCPUs (AMD EPYC).", "r²SCAN single point with density of states (8 atoms, 162 k-points, 1,296-point k-mesh for the density of states): 19 s on 4 vCPUs (AMD EPYC).", "r²SCAN+SOC single point with density of states (8 atoms, 162 k-points, 1,296-point k-mesh for the density of states): 30 s on 16 vCPUs (AMD EPYC).", "Together these used 52 vCPU-minutes."]}}